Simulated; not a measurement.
{"formula": "Ti6MnSb2", "space_group": "P-62m", "property": "magnetic ground state among collinear orders", "method": {"name": "r²SCAN", "program": "dft", "known_error": "On metals of V to Ni other than oxides and halides in our tests, it told rightly whether a magnet has a net moment or is an antiferromagnet in 82 of 96, made strong magnets' net moments 14% too large on average, and gave moments to 13 of 22 that have no magnetic order. Its competing phases and elements may have used any of our builds. Put on one zero, their energies agreed within 0.13 meV per atom in nine of ten, but about one magnetic run in fifty ended in another state."}, "notes": ["The moments are spins alone, and a site's is that within a sphere whose radius is about 0.4 of its atom's shortest bond.", "A label such as Ti1 counts that element's sites, in the structure's order.", "The values with spin–orbit coupling rest on a further run, with no atom moved and the spins started along c. All the others leave it out.", "Plain r²SCAN's moments in the antiferromagnetic metals that we tested were about right where the measured ones are large, but 1 to 2 μB too high where those are about 2 μB or less. Plain r²SCAN also gives moments, small or large, to many metals that have no magnetic order."], "caution": "Some of these results are doubtful; see the notes after them.", "structure": {"cell": {"a": 7.27, "c": 3.48}, "sites": [["Ti", "3f", 0.3899, 0, 0], ["Ti", "3g", 0.7606, 0, 0.5], ["Mn", "1a", 0, 0, 0], ["Sb", "2d", "1/3", "2/3", 0.5]], "relaxed_in": "r²SCAN", "starting_structure": "a calculated one from the Open Quantum Materials Database"}, "values": {"magnetic_order": "antiferromagnetic", "kind_of_order_is_decided_in_this_method": true, "net_moment_μB_per_formula_unit": 0.0, "site_moments_μB": {"Ti1": [0.07, -0.07, 0.04, -0.04], "Ti2": [0.1, -0.1, 0.04, -0.04], "Mn": [2.28, -2.28]}, "with_spin_orbit": {"sizes_of_spin_moments_μB": {"Mn": 2.28}}, "without_it_on_the_same_k_points": {"sizes_of_spin_moments_μB": {"Mn": 2.29}}, "list_of_orders": [{"order": "the ground state's order (spins opposed in none of the Mn–Mn pairs at 3.52 Å and 2/3 at 7.24 Å)", "energy_meV_per_magnetic_atom": -5.8}, {"order": "spins opposed in none of the Mn–Mn pairs at 3.52 Å and 1/3 at 7.24 Å", "energy_meV_per_magnetic_atom": -2.7}, {"order": "parallel spins", "energy_meV_per_magnetic_atom": 0}, {"order": "spins opposed in half of the Mn–Mn pairs at 3.52 Å and none at 7.24 Å", "energy_meV_per_magnetic_atom": 64}, {"order": "spins opposed in all of the Mn–Mn pairs at 3.52 Å and none at 7.24 Å", "energy_meV_per_magnetic_atom": 145}]}, "ground_state": {"method": "r²SCAN", "program": "dft", "energy_above_hull_meV_per_atom": 34}, "notes_on_the_results": {"notes": ["By their coarse meshes of k-points, the list's energies can be several meV off.", "Spins are parallel out to 6.96 Å, and opposed in 2/3 of the Mn–Mn pairs at 7.27 Å and in 2/3 at 8.06 Å. The spins form alternating (100) layers, 6.3 Å apart.", "This is the lowest state found from 12 collinear starts. The list's distances and energies, per Mn, are from rougher runs with fewer k-points, on the structure relaxed from parallel spins. With the two compared states relaxed and with the full k-points, this state lies 13.7 meV per Mn below parallel spins. The list leaves out further states, from +80 up.", "In its magnetic order, a distortion shifts atoms by up to 0.01 Å, which is averaged out in the structure that is given."]}}